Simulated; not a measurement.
{"material": "amorphous Al₅₂Ca₃₅Si₁₃ oxide", "family": "silicate glasses and oxynitrides", "design": {"base": "Al", "second": "Ca", "second_percent": 35, "third": "Si", "third_percent": 13, "fourth": null, "fourth_percent": 0, "nitrogen": 0}, "nominal_atomic_percent": {"Al": 21.76, "Ca": 14.64, "O": 58.16, "Si": 5.44}, "method": "One cell of this glass, which learned potentials quenched from the melt and DFT then relaxed. One cell's values scatter about the glass's. Springs kept the hot anions from pairing. So fast a quench leaves more disorder than a real glass has, and the composition may really crystallise or unmix. VASP then calculated the cells in r²SCAN+rVV10 at one k-point, without spin. A cell counts as relaxed if no force is over 0.15 eV/Å. A learned potential proposes how the ions follow a strain or a field, and directions in which it slides are pinned. That can leave one cell's modulus a fifth too high. The moduli are Voigt's averages, an upper bound. Neighbours are counted within 1.32 times the cation's usual distance to its three nearest anions, and their means are over the cations. The mean bond length averages each kind of bond's median. The formation energy is from the elements' crystals and molecules, whose runs had their own cutoff and k-meshes, with no correction. The electrons' responses are plain r²SCAN's. The spectrum is of independent electrons on a finer mesh, with the empty bands raised by HSE06's shift. Tauc's line is fitted where α is 30,000 to 200,000 per cm, and no gap is given where it ends well below the cells' lowest transitions. The index is at 633 nm, from ε∞ in a finite field, with that spectrum's dispersion.", "check_against_measurements": {"summary": "Against measurements on dense films and bulk glasses of oxides and oxynitrides, this method's mean error, and its root-mean-square error in a change, were: density 1% low and 5% (45 cases); Young's modulus 18% low and 21% (29 cases); index 1% high and 3% (34 cases); dielectric constant κ 3% low and 37% (76 cases); Tauc gap 13% low and 23% (31 cases, and 1 with no value). Over amorphous materials of all sorts, they were 1% high and 2% for 50 bond lengths, and 1% high and 13% for 53 coordination numbers. No formation energy or thermal conductivity was compared.", "properties": {"density": {"bar": "met", "least_change_taken_as_resolved": "12%"}, "Young's modulus": {"bar": "missed, with an error in a change of 21% (23% among films), against a bar of 11% and 64% for predicting no change", "least_change_taken_as_resolved": "26%"}, "refractive index": {"bar": "missed, with an error in a change of 4.1% among films, against a bar of 3.5% and 19% for predicting no change", "least_change_taken_as_resolved": "7%"}, "dielectric constant κ": {"bar": "missed, with an error in a change of 37% (45% among films), against a bar of 15% and 90% for predicting no change", "least_change_taken_as_resolved": "45%"}, "Tauc gap": {"bar": "missed, with an error in a change of 23%, against a bar of 9% and 39% for predicting no change", "least_change_taken_as_resolved": "26%"}, "mean bond length": {"bar": "missed, with an error in a change of 2.7% among films, against a bar of 2% and 22% for predicting no change", "least_change_taken_as_resolved": "4%"}, "mean coordination number": {"bar": "missed, with an error in a change of 13% (15% among films), against a bar of 10% and 69% for predicting no change", "least_change_taken_as_resolved": "17%"}}}, "atoms_in_the_cell": {"Al": 22, "Ca": 15, "O": 58, "Si": 5}, "density_g_per_cm3": 2.901, "youngs_modulus_gpa": 101.467, "mean_coordination": 4.833, "mean_bond_length_angstrom": 2.046, "formation_energy_ev_per_atom": -3.261, "bulk_modulus_gpa": 81.943, "shear_modulus_gpa": 39.218, "failures": [], "structure_from_the_learned_potential": {"cubic_cell_side_angstrom": 10.895, "positions_angstrom": {"Al": [[7.534, 9.18, 6.137], [10.166, 7.777, 6.258], [2.253, 9.027, 8.84], [7.735, 0.024, 10.125], [6.222, 5.417, 10.232], [6.659, 6.705, 7.676], [3.926, 4.25, 2.996], [8.147, 7.37, 3.88], [2.129, 8.887, 5.772], [2.049, 4.326, 5.426], [1.195, 7.724, 0.53], [2.356, 1.335, 6.648], [10.078, 5.171, 4.804], [9.124, 2.104, 4.434], [9.147, 8.63, 1.105], [7.476, 1.164, 6.98], [5.771, 6.779, 2.49], [0.503, 0.753, 9.495], [7.602, 4.027, 6.286], [5.132, 1.8, 5.112], [1.106, 5.139, 2.34], [4.696, 2.981, 0.3]], "Ca": [[4.599, 9.935, 6.664], [9.769, 8.583, 9.081], [4.63, 3.616, 7.667], [9.252, 5.399, 1.183], [1.849, 2.121, 3.507], [4.089, 9.71, 3.187], [3.385, 5.712, 0.089], [10.088, 1.197, 1.255], [10.692, 10.839, 6.721], [4.783, 6.509, 5.288], [7.184, 10.42, 2.944], [1.736, 6.097, 7.83], [0.294, 9.999, 3.436], [8.783, 2.675, 9.673], [5.948, 8.372, 10.844]], "O": [[6.048, 2.924, 1.402], [8.851, 3.855, 4.99], [0.737, 9.888, 8.935], [8.954, 1.258, 5.993], [3.707, 10.297, 0.578], [6.726, 6.399, 3.907], [8.349, 6.704, 8.241], [10.559, 1.485, 3.607], [0.107, 2.557, 9.928], [9.242, 6.705, 5.156], [10.85, 7.224, 7.713], [5.717, 8.539, 2.211], [5.325, 0.292, 4.263], [2.628, 8.262, 7.323], [3.525, 3.734, 1.363], [5.057, 4.171, 9.925], [4.424, 3.064, 4.148], [3.317, 5.026, 6.405], [2.052, 10.675, 5.825], [9.509, 10.023, 2.063], [7.788, 1.836, 3.242], [5.904, 6.18, 0.843], [3.611, 10.212, 8.882], [8.687, 4.092, 7.726], [9.607, 0.406, 9.9], [5.742, 6.725, 9.156], [1.828, 6.475, 1.542], [2.281, 7.697, 10.026], [10.459, 5.265, 3.12], [7.611, 0.886, 0.834], [8.522, 7.376, 2.165], [1.3, 0.643, 0.23], [0.549, 4.219, 0.923], [1.454, 9.17, 1.464], [6.279, 8.007, 6.613], [2.317, 0.21, 2.654], [7.478, 1.229, 8.719], [0.584, 5.17, 5.816], [2.164, 4.406, 3.579], [4.126, 1.527, 6.624], [6.689, 10.596, 6.609], [0.454, 8.658, 5.262], [5.92, 10.457, 10.062], [4.233, 1.648, 10.186], [3.563, 8.479, 4.892], [1.811, 2.621, 5.616], [4.357, 5.916, 3.072], [7.895, 4.945, 10.053], [6.369, 5.2, 6.775], [6.557, 2.546, 6.196], [8.074, 9.16, 10.652], [10.326, 5.05, 9.572], [7.94, 9.005, 4.456], [2.018, 4.568, 9.554], [8.726, 3.156, 1.141], [1.218, 1.294, 7.953], [10.365, 7.657, 0.248], [9.122, 9.114, 6.891]], "Si": [[2.183, 10.574, 1.138], [0.658, 4.037, 10.2], [7.479, 2.29, 1.689], [4.398, 0.067, 10.091], [8.916, 5.305, 8.785]]}}, "structure_relaxed_by_dft": {"cubic_cell_side_angstrom": 10.901, "positions_angstrom": {"Al": [[7.536, 9.195, 6.145], [10.171, 7.778, 6.268], [2.256, 9.029, 8.837], [7.743, 0.029, 10.134], [6.224, 5.427, 10.243], [6.663, 6.718, 7.68], [3.926, 4.248, 3.002], [8.15, 7.38, 3.885], [2.132, 8.889, 5.767], [2.046, 4.328, 5.43], [1.194, 7.724, 0.524], [2.36, 1.337, 6.65], [10.078, 5.174, 4.807], [9.123, 2.106, 4.441], [9.153, 8.634, 1.106], [7.478, 1.17, 6.994], [5.766, 6.779, 2.501], [0.506, 0.751, 9.497], [7.601, 4.034, 6.288], [5.143, 1.806, 5.119], [1.106, 5.135, 2.348], [4.689, 2.988, 0.293]], "Ca": [[4.602, 9.939, 6.656], [9.776, 8.59, 9.091], [4.628, 3.629, 7.667], [9.265, 5.401, 1.175], [1.837, 2.118, 3.507], [4.102, 9.726, 3.185], [3.387, 5.722, 0.088], [10.097, 1.201, 1.254], [10.702, 10.842, 6.727], [4.773, 6.523, 5.293], [7.198, 10.428, 2.948], [1.738, 6.097, 7.828], [0.291, 10.003, 3.44], [8.799, 2.682, 9.678], [5.958, 8.382, 10.864]], "O": [[6.043, 2.917, 1.396], [8.854, 3.855, 4.996], [0.739, 9.888, 8.933], [8.952, 1.249, 5.993], [3.719, 10.304, 0.575], [6.727, 6.411, 3.92], [8.356, 6.712, 8.239], [10.56, 1.484, 3.612], [0.115, 2.549, 9.941], [9.248, 6.712, 5.161], [10.857, 7.224, 7.725], [5.726, 8.541, 2.221], [5.338, 0.292, 4.272], [2.634, 8.262, 7.319], [3.52, 3.735, 1.364], [5.054, 4.184, 9.928], [4.437, 3.064, 4.151], [3.316, 5.029, 6.409], [2.056, 10.68, 5.827], [9.521, 10.031, 2.062], [7.793, 1.846, 3.247], [5.894, 6.186, 0.85], [3.61, 10.215, 8.882], [8.683, 4.091, 7.726], [9.612, 0.409, 9.9], [5.755, 6.742, 9.167], [1.821, 6.466, 1.531], [2.287, 7.707, 10.028], [10.461, 5.267, 3.122], [7.615, 0.879, 0.843], [8.536, 7.38, 2.17], [1.302, 0.629, 0.224], [0.549, 4.212, 0.933], [1.466, 9.165, 1.465], [6.28, 8.018, 6.61], [2.321, 0.214, 2.651], [7.487, 1.239, 8.732], [0.58, 5.172, 5.818], [2.166, 4.406, 3.588], [4.131, 1.532, 6.63], [6.688, 10.607, 6.629], [0.451, 8.664, 5.275], [5.932, 10.46, 10.054], [4.24, 1.65, 10.182], [3.566, 8.488, 4.882], [1.815, 2.621, 5.617], [4.353, 5.914, 3.082], [7.895, 4.957, 10.056], [6.37, 5.207, 6.784], [6.562, 2.55, 6.2], [8.082, 9.168, 10.662], [10.325, 5.033, 9.586], [7.943, 9.016, 4.463], [2.023, 4.574, 9.563], [8.729, 3.158, 1.135], [1.215, 1.29, 7.952], [10.371, 7.663, 0.244], [9.126, 9.116, 6.897]], "Si": [[2.19, 10.573, 1.137], [0.664, 4.033, 10.214], [7.48, 2.292, 1.688], [4.407, 0.065, 10.086], [8.921, 5.309, 8.786]]}}, "run_times": ["melt and quench on the learned potential PET-MAD-S 1.6 (with VASP's single points, to correct its pressure), 6 runs (100 to 103 atoms): 6,328 to 8,104 s each on 4 vCPUs (AMD EPYC).", "r²SCAN+rVV10 relaxation in VASP, 6 runs (100 to 103 atoms): 251 to 559 s each on 16 vCPUs (AMD EPYC, Intel Xeon).", "r²SCAN response to a field in VASP, 4 runs (100 to 103 atoms): 1,422 to 1,645 s each on 16 vCPUs (AMD EPYC).", "r²SCAN+rVV10 force constants in VASP, 4 runs (100 to 103 atoms): 692 to 1,077 s each on 16 vCPUs (AMD EPYC, Intel Xeon).", "r²SCAN+rVV10 elastic constants in VASP, 6 runs (100 to 103 atoms): 770 to 1,241 s each on 16 vCPUs (AMD EPYC, Intel Xeon).", "HSE06 levels in VASP, 4 runs (100 to 103 atoms): 126 to 193 s each on 16 vCPUs (AMD EPYC, Intel Xeon).", "r²SCAN optical spectrum in VASP, 4 runs (100 to 103 atoms): 624 to 842 s each on 16 vCPUs (AMD EPYC)."]}